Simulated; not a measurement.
{"formula": "InTaS2", "space_group": "P6_3/mmc", "property": "phonon-limited electrical resistivity", "method": {"name": "An attempt at harmonic phonons and their coupling to the electrons by linear response in r²SCAN, without spin–orbit coupling", "program": "dft", "known_error": "In our tests, several metals that have been made had an imaginary phonon in PBEsol, and of the 48 that didn't, three had one in r²SCAN."}, "notes": ["The second relaxation and the linear response have no dispersion forces."], "structure": {"cell": {"a": 3.32, "c": 16.821}, "sites": [["In", "2a", 0, 0, 0], ["Ta", "2b", 0, 0, 0.25], ["S", "4f", "1/3", "2/3", 0.1572]], "relaxed_in": "r²SCAN+rVV10", "starting_structure": "a calculated one from the Materials Project"}, "values": {"resistivity_300K_microohm_cm": null}, "ground_state": {"method": "r²SCAN+rVV10", "program": "dft", "energy_above_hull_meV_per_atom": 41, "magnetic_order": "none"}, "notes_on_the_results": {"notes": ["No value is given. In r²SCAN it has an imaginary harmonic phonon, of 3.2i meV at Γ. The crystal may distort, or be held by its atoms' own motion, or the functional may be wrong. A mode this small can also come from too few k-points. Over the two modes of that frequency, In has 61% of the atoms' mean square displacement, S 26% and Ta 13%. That displacement is 100% in the plane of a and b. Of the mean square motion between In and its nearest neighbours (S and In), 17% is along the bonds and the rest across them. For the linear response, the crystal was first relaxed again in r²SCAN, where its volume is 2.4% larger. Spin–orbit coupling is left out, which may matter with Ta.", "The remaining notes are on the crystal's structure and ground state.", "The crystal lies 41 meV per atom above another structure of this formula, one from the Materials Project in space group P-6m2."]}, "run_times": {"this_property": ["r²SCAN single point (8 atoms, 98 k-points): 6 s on 4 vCPUs (AMD EPYC).", "r²SCAN relaxation (8 atoms, 363 k-points, 6 steps): 16 s on 4 vCPUs (AMD EPYC).", "r²SCAN relaxation (8 atoms, 675 k-points, 5 steps): 9 s on 16 vCPUs (AMD EPYC).", "r²SCAN DFPT electron–phonon coupling with its ground state, Boltzmann resistivity and Eliashberg equations, stopped early after an imaginary phonon (8 atoms, 128 k-points, 16-point q-mesh): 1.7 min on 16 vCPUs (AMD EPYC).", "Together these used 31 vCPU-minutes."]}}